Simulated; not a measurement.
{"step": "CH3CCH* → CH3CC* + H*", "face": "Ru(10-11)", "about": "Part of a network of reactions for the thermal atomic layer deposition of Ru on itself. The slab was cut from the crystal at rev-vdW-DF2's lattice (a = 2.711, c = 4.276 Å), and is 6.5 Å thick, with its lowest 50% of atoms held. In rev-vdW-DF2 its surface energy is 10% above that of the lowest face that was tried, (0001). In rev-vdW-DF2's tests of this slab with Cl, CO and an adatom, a finer k-mesh than the energies' moved an energy of adsorption by up to 0.02 eV (1.0%), a wider cell (where the site was the same) by 0.008 eV (0.4%), and more held layers by 0.09 eV (4.8%), where the percentages are of those energies' mean size.", "method": "Plane-wave PAW DFT in our DFT code. rev-vdW-DF2 made the structures and vibrations, from starts that learned potentials proposed, and r²SCAN+rVV10, optB88-vdW and RPBE are single points on those structures. optB88-vdW is close kin to rev-vdW-DF2, so their agreement shows little, and RPBE has no dispersion, so it binds large fragments too weakly. A star marks what is adsorbed. Each fragment is alone in its cell on a clean face, where a film that grows is crowded and rough. Energies are electronic, with no zero-point energy unless they say so. The slab is Ru56, with its lowest 28 atoms held, in a cell of 0.93 nm² by 22.5 Å, with a dipole correction. Its k-mesh is 2×2 shifted for structures and 3×3 for energies, which are extrapolated from a Gaussian smearing of 0.2 eV. Each energy had a search for lower electronic states. rev-vdW-DF2's also tested for a magnet, and the other methods have spin only where it found one. Wavenumbers are with the slab held still, so by the reduced mass the stretch of a bond to one of its atoms is too low, by up to about half where that atom is much the lighter. Reactants and products are each at their lowest found, and apart, from runs that aren't among those timed here. Free molecules and solids were relaxed in rev-vdW-DF2 too, in cells and meshes of their own, and each method has one cutoff for them and the slab. Atoms count as bonded within 1.22 times the sum of their covalent radii plus 0.1 Å, and hollows of different stacking aren't told apart.", "search": "The learned potential PET-MAD began 18 scans and 40 guesses with the bonds half made, and refined the lowest, which it also tried at 24 other places. Another learned potential climbed from 32 copies of the lowest tops. DFT tried 2 of the lowest paths, and a lower one may exist. Moves between sites and conformers are taken to be faster than the step. One calculator jumped between all these structures, which is the likely cause of any warning on its trajectory's energy.", "known_errors": ["Against 15 barriers of small molecules on Ru, Rh, Ir and NiAl, derived from measurements (three are those of functionals that match molecular beams, one of them RPBE), the mean absolute error was 0.41 eV (46% of the mean size) in rev-vdW-DF2, 0.50 (55%) in r²SCAN+rVV10, 0.35 (39%) in optB88-vdW and 0.16 (18%) in RPBE. On average rev-vdW-DF2 put the 7 from the gas 0.56 eV (77%) too low, the 5 splittings on the surface 0.29 eV (31%) too low and the 3 recombinations 0.28 eV (22%) too high. In rev-vdW-DF2, 29 differences between them of over 0.2 eV (0.87 on average) were 58% off, and 86% had the right sign. So rev-vdW-DF2 missed our pass mark (0.2 eV and 25%, with differences under 50% off and 85% right in sign). RPBE met it. Trends between faces are barely tested. No measured case had a halogen, a precursor or a large ligand, or was on Mo or a silicide.", "A random 162 steps were searched again on PET-MAD alone, about three times as hard and from another seed. In rev-vdW-DF2 its top was over 0.1 eV lower (about 14% of a typical barrier) in 24, and that much higher in 11. Only 10 of the lower ones were converged saddles that lead to the products, and those were at most 0.5 eV lower.", "As a test of the program alone, VASP made r²SCAN+rVV10 single points on the same structures for 1099 steps of smaller fragments without spin. Its barriers differed from our DFT code's by a mean 0.004 eV (0.6% of their mean size), and by at most 0.03."], "outcome": "The top is a saddle that was converged on DFT's forces, with a negative curvature along its mode. DFT relaxations from its two sides gave the structures before and after it. Those could stop at 0.05 eV/Å, so either may be a shelf and no true minimum.", "top_above_the_reactants_eV": {"rev-vdW-DF2": 0.45, "r²SCAN+rVV10": 0.48, "optB88-vdW": 0.5, "RPBE": 0.48, "range": "0.05 eV, 10% of their mean size (0.05 eV without RPBE)"}, "top_above_the_free_molecule_eV": {"rev-vdW-DF2": -2.86, "r²SCAN+rVV10": -3.15, "optB88-vdW": -2.63, "RPBE": -1.85, "range": "1.30 eV, 50% of their mean size (0.52 eV without RPBE)", "signs": "agree"}, "reaction_energy_eV": {"rev-vdW-DF2": -0.39, "r²SCAN+rVV10": -0.44, "optB88-vdW": -0.33, "RPBE": -0.37, "range": "0.11 eV, 29% of their mean size (0.11 eV without RPBE)", "signs": "agree"}, "rates": {"about": "By transition-state theory, at kT/h over the highest in free energy of the top and the two sides, with no tunnelling, diffusion or count of equivalent paths. Where two fragments meet, a constant is per site, and is to be multiplied by both coverages. The adsorbate's atoms vibrate harmonically on a rigid slab, with imaginary modes and those under 50 cm⁻¹ raised to that, which understates the entropy of what is loosely bound.", "°C": [200, 300, 400], "forward": {"rev-vdW-DF2_zero_point_change_to_the_top_eV": -0.14, "rev-vdW-DF2_prefactor_over_the_top_at_300_°C_per_s": "9.3e+12", "log10_rate_constant_per_s": {"rev-vdW-DF2": [9.5, 10.2, 10.6], "r²SCAN+rVV10": [9.2, 10.0, 10.5], "optB88-vdW": [9.0, 9.7, 10.3], "RPBE": [9.3, 10.0, 10.5], "range": [0.5, 0.5, 0.3], "range_without_RPBE": [0.5, 0.5, 0.3]}}, "backward": {"rev-vdW-DF2_zero_point_change_to_the_top_eV": -0.02, "rev-vdW-DF2_prefactor_over_the_top_at_300_°C_per_s": "9.3e+12", "log10_rate_constant_per_s": {"rev-vdW-DF2": [4.1, 5.7, 6.8], "r²SCAN+rVV10": [3.3, 5.1, 6.3], "optB88-vdW": [4.2, 5.8, 6.9], "RPBE": [4.1, 5.7, 6.8], "range": [0.9, 0.7, 0.6], "range_without_RPBE": [0.9, 0.7, 0.6]}}, "from_the_gas": {"about": "Of an ideal gas that is trapped at every collision, and then either leaves or takes this step, on 15 sites a nm².", "collisions_per_site_and_s_at_10_Pa": [13000.0, 12000.0, 11000.0], "log10_chance_per_collision": {"rev-vdW-DF2": [0.0, 0.0, 0.0], "r²SCAN+rVV10": [0.0, 0.0, 0.0], "optB88-vdW": [0.0, 0.0, 0.0], "RPBE": [0.0, 0.0, 0.0], "range": [0.0, 0.0, 0.0], "range_without_RPBE": [0.0, 0.0, 0.0]}}}, "in_rev-vdW-DF2": {"apart": {"CH3CCH*": "C to 3 Ru; C to 2 Ru", "CH3CC*": "C to 4 Ru; C to 2 Ru", "H*": "H to 3 Ru"}, "along_the_path": {"before": {"eV_against_the_top_on_the_structures_mesh": -0.42, "parting_C1–H2_Å": 1.11, "bonded": "C to 2 Ru (×2)"}, "top": {"eV_against_the_top_on_the_structures_mesh": 0.0, "parting_C1–H2_Å": 1.48, "bonded": "C to 4 Ru; H to 1 Ru; C to 2 Ru"}, "after": {"eV_against_the_top_on_the_structures_mesh": -0.81, "parting_C1–H2_Å": 2.92, "bonded": "C to 4 Ru; H to 3 Ru; C to 2 Ru"}}, "at_the_top": {"bonds_to_the_slab_Å": {"C1–Ru(s)": [2.03, 2.1, 2.3, 2.42], "H2–Ru(s)": [1.71], "C3–Ru(s)": [2.09, 2.14]}, "own_bonds_Å": {"C1–C3": 1.39, "C3–C4": 1.49, "C4–H5": 1.1, "C4–H6": 1.1, "C4–H7": 1.1}, "bader_charge_e": -0.6, "bader_charges_e": {"C1": -0.45, "H2": -0.02, "C3": -0.27, "C4": 0.06, "H5": 0.03, "H6": 0.03, "H7": 0.02}, "work_function_eV": {"clean": 5.2, "with_it": 4.71}, "d_band_centre_of_the_bonded_atoms_when_clean_eV": -1.38, "largest_move_of_a_slab_atom_Å": 0.13, "wavenumbers_cm-1": "805i 122 137 160 257 298 344 372 486 634 906 960 1027 1339 1384 1408 1419 1702 2914 2971 3020", "structure_Å": "C1 0.00 0.00 0.98; H2 1.12 -0.84 1.45; C3 -0.06 1.27 1.54; C4 0.12 1.80 2.92; H5 -0.71 1.46 3.56; H6 0.14 2.89 2.93; H7 1.06 1.42 3.36; Ru(s) 1.10 1.62 -0.22; Ru(s) 1.17 -1.13 -0.23; Ru(s) -1.54 1.65 0.12; Ru(s) -1.51 -1.14 0.05"}}, "notes": ["No barrier was sought between the gas and its adsorbed state."], "run_times": ["a search for a fragment's poses with the learned potential PET-MAD (63 atoms): 317 s on 16 vCPUs (Intel Xeon).", "a search for a step's saddles with the learned potential PET-MAD (63 atoms): 1,418 s on 16 vCPUs (Intel Xeon).", "rev-vdW-DF2 search for a saddle and its ends in our DFT code, with the learned potential PET-MAD choosing the steps (63 atoms): 383 s on 16 vCPUs (AMD EPYC).", "rev-vdW-DF2 relaxation of a slab in our DFT code (56 atoms): 27 s on 16 vCPUs (AMD EPYC).", "rev-vdW-DF2 single point on a slab in our DFT code, with a search for lower electronic states, 3 runs (56 to 63 atoms): 19 to 218 s each on 16 vCPUs (AMD EPYC).", "r²SCAN+rVV10 single point on a slab in our DFT code, with a search for lower electronic states, 2 runs (56 to 63 atoms): 130 to 134 s each on 16 vCPUs (AMD EPYC).", "optB88-vdW single point on a slab in our DFT code, with a search for lower electronic states, 2 runs (56 to 63 atoms): 45 s each on 16 vCPUs (AMD EPYC).", "RPBE single point on a slab in our DFT code, with a search for lower electronic states, 2 runs (56 to 63 atoms): 44 to 65 s each on 16 vCPUs (Intel Xeon).", "searches for saddles and their ends with a learned potential, and not DFT (63 atoms): 22 s on one shared H100.", "rev-vdW-DF2 force constants of an adsorbate by finite differences in our DFT code, 2 runs (63 atoms): 205 to 542 s each on 16 vCPUs (AMD EPYC)."]}